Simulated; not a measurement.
{"molecule": "SnCl2I", "what": "The cross section and rate for the ionisation of dichloroiodotin by electrons, with its polarisability, in the gas", "formula": "Cl2ISn", "about": "Each species is calculated as one molecule in vacuum, in its lowest form found. Molecules are chosen to fill series, and some have never been made.", "series": ["The ions of MCl2I, in the gas", "The ions of SnIX2, in the gas", "The ions of SnCl2X, in the gas", "The ions of SnClₙI, in the gas", "The ions of SnCl₃₋ₙIₙ, in the gas", "The ions of SnCl2Iₙ, in the gas"], "method": {"structure": "The lowest form found of the neutral, a doublet, from starts that the learned potential OrbMol-v2 proposed. It was relaxed in ωB97X-D3(BJ), in PySCF.", "cross_section": "The binary-encounter-Bethe (BEB) model of Kim and Rudd (Phys. Rev. A 50, 3954), a formula with no fitted constant, on the binding and kinetic energies of Hartree–Fock orbitals from PySCF 2.15.1. Those are in def2-TZVP. The level with the largest share (89%) of the orbital that ωB97X-D3(BJ)'s ion lacks is moved to ωB97M-V's vertical ionisation energy, as is any that lies above that, and the others keep Hartree–Fock's energies, which are often too deep. The rates depend strongly on those levels, so they're rougher than the peak. It's the total over all the ions that a collision gives, but leaves out excitation followed by autoionisation. Orbitals of like energies are listed together. Atoms beyond Ne have that basis uncontracted, and SBKJC core potentials, after Huo and Kim (Chem. Phys. Lett. 319, 576). Ionisation from those cores is left out.", "on_G₀W₀'s_levels": "The same sum, on ωB97X-D3(BJ)'s orbitals in that basis, with their binding energies from PySCF's G₀W₀ (density-fitted, by analytic continuation), and with no level moved. Each estimates a band of the photoelectron spectrum, without spin–orbit coupling, though beyond about 20 eV a real band often breaks up into satellites. Levels that DFT puts deeper than 40 eV only keep DFT's energies, and are marked so. A level's make-up is Löwdin's, in the free atoms' orbitals. Each spin has levels of its own, which only roughly stand for the ion's multiplets.", "dipole_and_polarisability": "ωB97M-V without its VV10 term, in PySCF, with all electrons in x2c-TZVPPall and diffuse functions. The polarisability is the electronic part alone, from the dipole in small static fields."}, "checks_against_measurements": ["On 13 measured peak cross sections of main-group molecules (etchants, CO2 and halides of Si, Ga, Ge and Sn), BEB on Hartree–Fock's levels is off by a mean of 1.54 Å² (20.6%), and it misses the limits that were set beforehand (20% in values, 50% in their differences, and 85% of those with the right sign). Its mean signed error is -9.8%, and its largest is 3.71 Å². Its differences between related molecules are 38% off, and 10 of the 11 that are clearly not zero have the right sign. On those 13, BEB on G₀W₀'s levels is off by 22.7%, and misses the limits too. On 7 more (alcohols, oxides of nitrogen and C2H2), which are too few to judge, the two are off by 12.5% and 20.6%, or 16.1% and 19.5% with a rough value for SiMe4.", "The rates, and the cross sections away from the peak, aren't checked.", "On 240 measured photoelectron bands up to 20 eV, of 50 small closed-shell molecules with no metal (matched in order), G₀W₀ is off by a mean of 0.24 eV (1.6%) and at most 1.0 eV, which passes the limit of 3% that was set beforehand. On 58 measured first bands of closed shells, many with heavy atoms, G₀W₀ is off by a mean of 0.15 eV (1.3%) and at most 0.5 eV, which passes the limit of 3% that was set beforehand. Radicals' aren't checked.", "On 16 measured polarisabilities (of hydrides, halides, three metallocenes and OsO4), ωB97M-V is off by a mean of 0.31 Å³ (3.6%), which passes the limit of 6% that was set beforehand, as do its trends. It had no case like this one, so this counts as unchecked."], "vertical_ionisation_energy_eV": {"ωB97M-V": 9.09, "PBE0-D3(BJ)": 9.03, "r²SCAN-D4": 9.02, "B2GP-PLYP-D3(BJ)": 9.0, "CCSD(T)": 8.98}, "Hartree–Fock_orbitals_[binding_eV,kinetic_eV,electrons]": [[9.9, 15.9, 1, "moved to the ionisation energy"], [10.9, 13.4, 3], [11.1, 13.9, 1], [12.0, 18.0, 1], [12.6, 23.4, 3], [12.7, 20.1, 1], [13.1, 21.6, 2], [13.6, 19.2, 2], [13.9, 17.4, 1], [13.9, 20.4, 1], [14.5, 21.1, 1], [17.1, 14.9, 1], [18.1, 13.5, 1], [24.7, 9.8, 1], [25.2, 9.9, 1], [29.4, 14.2, 3], [30.0, 13.5, 1]], "BEB_cross_section_Å²": {"10 eV": 0.11, "12 eV": 0.699, "15 eV": 2.89, "20 eV": 6.77, "30 eV": 11.3, "50 eV": 14.4, "70 eV": 14.5, "100 eV": 13.5, "200 eV": 10.1, "500 eV": 5.61, "1000 eV": 3.32}, "its_peak": {"eV": 62, "Å²": 14.6}, "BEB_rate_coefficient_for_Maxwellian_electrons_m³_per_s": {"kT = 2 eV": {"value": 4.5e-16, "with_the_methods'_highest_and_lowest_ionisation_energies": [4.5e-16, 4.6e-16]}, "kT = 3 eV": {"value": 3.7e-15, "with_the_methods'_highest_and_lowest_ionisation_energies": [3.7e-15, 3.8e-15]}, "kT = 5 eV": {"value": 2.4e-14, "with_the_methods'_highest_and_lowest_ionisation_energies": [2.4e-14, 2.4e-14]}, "kT = 10 eV": {"value": 1.2e-13, "with_the_methods'_highest_and_lowest_ionisation_energies": [1.2e-13, 1.2e-13]}}, "on_G₀W₀'s_levels": {"G₀W₀_levels_[binding_eV,kinetic_eV,electrons,make-up]": [[9.3, 16.9, 1, "27% I 5p, 25% Cl 3p"], [10.4, 14.0, 3, "91% I 5p"], [10.6, 14.4, 1, "84% I 5p"], [11.6, 19.9, 1, "63% Cl 3p, 30% I 5p"], [11.8, 23.5, 3, "98% Cl 3p"], [12.0, 21.8, 2, "87% Cl 3p"], [12.4, 20.0, 1, "84% Cl 3p"], [12.7, 18.2, 2, "68% Cl 3p"], [13.1, 16.8, 1, "48% Cl 3p, 31% I 5p"], [13.2, 20.4, 1, "80% Cl 3p"], [13.6, 20.9, 1, "82% Cl 3p"], [16.1, 14.2, 1, "40% Cl 3p, 36% Sn 5s"], [16.6, 13.3, 1, "43% Sn 5s, 34% Cl 3p"], [21.7, 10.1, 2, "84% I 5s"], [24.9, 14.3, 3, "88% Cl 3s"], [25.3, 13.3, 1, "83% Cl 3s"]], "BEB_cross_section_Å²": {"10 eV": 0.0758, "12 eV": 0.89, "15 eV": 3.71, "20 eV": 7.94, "30 eV": 13.0, "50 eV": 16.1, "70 eV": 16.1, "100 eV": 14.9, "200 eV": 11.0, "500 eV": 6.07, "1000 eV": 3.59}, "its_peak": {"eV": 59, "Å²": 16.2}, "BEB_rate_coefficient_for_Maxwellian_electrons_m³_per_s": {"kT = 2 eV": 5.6e-16, "kT = 3 eV": 4.5e-15, "kT = 5 eV": 2.8e-14, "kT = 10 eV": 1.3e-13}, "agreement": "Its first level, at 9.31 eV, is 2% above ωB97M-V's vertical ionisation energy without its spin–orbit shift. Its peak is 11% above that on Hartree–Fock's levels, and its rate at kT = 3 eV is 22% above theirs."}, "in_ωB97M-V": {"dipole_moment_D": 2.0, "mean_polarisability_Å³": 16.1}, "atoms_in_ωB97X-D3(BJ)_Å": "Sn 0.000 0.000 0.000; Cl 1.755 -1.169 -0.969; Cl 0.760 2.186 0.170; I -0.434 -0.950 2.429", "run_times": ["ωB97X-D3(BJ) relaxations of a neutral species, with its vibrations, and its single points in four functionals and with spin–orbit coupling, and its ions at that structure, its Hartree–Fock orbitals and its dipole in small fields, in PySCF (4 atoms): 309 s on 8 vCPUs (Intel Xeon).", "ωB97X-D3(BJ) single points of a neutral and its cation, with the neutral's Hartree–Fock orbitals and G0W0 levels, in PySCF (4 atoms): 89 s on 4 vCPUs (Intel Xeon)."]}